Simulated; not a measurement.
{"formula": "Pb5Zr4TiO15", "space_group": "Cm", "property": "point defect", "of": {"defect": "Ti vacancy"}, "method": {"name": "HSE06 supercell at one k-point, with the atoms held where r²SCAN left them after a search in PBEsol, and corrected for its size", "program": "VASP 6.6.1, with our DFT code for the band gap and the permittivities, and pydefect 0.10.1 for the correction", "known_error": "This sort of defect wasn't checked systematically, but donors' levels deeper than 0.1 eV were 0.3 eV from measured ones on average, and anion vacancies' 0.5 eV."}, "notes": ["Charges from +4 to −4 were calculated, in a supercell of 125 atoms whose images lie 9.3 Å apart. There, at one mean-value k-point, away from Γ, VASP relaxed 53 defect structures with PBEsol, and then, with r²SCAN, the best at each charge that the defect held. A relaxation stops, often at its first step in the second functional, once it is predicted to gain under 4 meV more in the first or 8 meV in the second, and that gain is counted. One that runs out of steps may have up to 50 meV left. The size correction (after Kumagai and Oba) uses a static permittivity of 22 to 62 by axis.", "Each charge's spin was chosen at a k-point that splits degenerate levels, and in PBEsol unless another came close there, so a higher one may be the true one. Only the nearest neighbours are listed, so longer bonds may be left out.", "In such a compound of Pb and Ti, HSE06's gap may be too wide as well as too narrow, and the levels' depths err with it.", "The remaining notes are on the crystal's structure and ground state.", "In a wide-gap oxide of Ti, V, Nb, Ta, Mo or W, the gap in r²SCAN is typically 0 to 15% below the measured edge of absorption, by our tests.", "With spin–orbit coupling a gap in r²SCAN is usually too narrow, so it needn't be nearer the real one than the gap without."], "caution": "Some of these results are doubtful; see the notes after them.", "values": {"host_band_gap_eV": 3.99, "stable_charges": [1, 0, -4], "further_charges_may_be_stable": true, "transition_levels": [{"charges": "+1/0", "above_valence_band_eV": 0.68, "below_conduction_band_eV": 3.32}, {"charges": "0/-4", "above_valence_band_eV": 1.09, "below_conduction_band_eV": 2.91}]}, "structure": {"cell": {"a": 5.959, "b": 5.865, "c": 20.567, "beta": 90.74}, "sites": [["Pb", "2a", 0, 0, 0], ["Pb", "2a", 0.0004, 0, 0.204], ["Pb", "2a", -0.0019, 0, 0.7963], ["Pb", "2a", -0.0017, 0, 0.408], ["Pb", "2a", 0.9945, 0, 0.5936], ["Zr", "2a", 0.4425, 0, 0.704], ["Zr", "2a", 0.4457, 0, 0.315], ["Zr", "2a", 0.4443, 0, 0.9077], ["Zr", "2a", 0.4455, 0, 0.1115], ["Ti", "2a", 0.468, 0, 0.5099], ["O", "2a", 0.3956, 0, 0.6049], ["O", "2a", 0.4003, 0, 0.0126], ["O", "2a", 0.4, 0, 0.421], ["O", "2a", 0.3993, 0, 0.8088], ["O", "2a", 0.402, 0, 0.2165], ["O", "4b", 0.1554, 0.2525, 0.5147], ["O", "4b", 0.1613, 0.2368, 0.7122], ["O", "4b", 0.1637, 0.2364, 0.1196], ["O", "4b", 0.1655, 0.2375, 0.3231], ["O", "4b", 0.1624, 0.2363, 0.9157]], "relaxed_in": "r²SCAN", "starting_structure": "a calculated one from the Materials Project"}, "ground_state": {"method": "r²SCAN", "program": "our DFT code", "energy_above_hull_meV_per_atom": 34, "magnetic_order": "none"}, "notes_on_the_results": {"notes": ["VASP then ran HSE06 on seven of the defect's structures and on the perfect cell, with the atoms held. Those are the states that were stable in r²SCAN or might become so, and the hybrid hasn't tested any other charge. The valence-band top is the perfect cell's highest level, moved by r²SCAN's step from its k-point to the true top, and the gap of 4.0 eV is HSE06's by our DFT code. These values leave out spin–orbit coupling, which narrows the ground state's gap by 0.20 eV.", "As the Fermi level rises through the gap, the defect's charge goes from +1 to 0, then −4. (+1/0) lies 0.68 eV above the valence-band top and 3.32 eV below the conduction-band bottom. (0/−4) lies 1.09 eV above the valence-band top and 2.91 eV below the conduction-band bottom. It takes more than one electron at once (negative U), and there the charge −1 lies 0.08 eV higher, −2 lies 0.45 eV higher and −3 lies 0.66 eV higher.", "Counting from the valence-band top, the study from r²SCAN's energies, in the same gap, has (+1/0) at 0.62 eV; (0/−4) at 1.00 eV.", "At a charge of −4, one Pb atom nearby moves 1.1 Å towards the site, and then has 3 O at 2.28 to 2.41 Å, while 2 other Pb atoms move 0.7 to 0.8 Å towards the site. At a charge of 0, with two unpaired electrons and 91% of the atoms' spin on two O, one O atom nearby moves 1.3 Å, and then has 1 O at 1.23 Å. At a charge of +1, with one unpaired electron and 93% of the atoms' spin on three O, one O atom nearby moves 1.7 Å, into the empty site, and then has 2 O at 1.36 Å.", "At a charge of 0, HSE06 leaves a force of 1.4 eV/Å, net of any in the perfect cell, on an atom, so that state might gain up to some tenths of an eV by relaxing.", "At a charge of +2 at least one starting structure didn't settle, or rearranged the whole cell, and is left out. At a charge of −2 or above, the vacancy's holes can bond the anions around it in many ways. So further starting structures brought those anions together, or moved one towards the empty site. The most promising new structures, if any, were also relaxed in r²SCAN, and count where it finds them clearly lower. A still lower one isn't ruled out."]}, "run_times": {"this_property": ["Our DFT code, r²SCAN single point (25 atoms, 32 k-points): 38 s on 4 vCPUs (Intel Xeon Platinum 8259CL).", "Our DFT code, HSE06 single point with band energies (25 atoms, 25 k-points, bands at 4 k-points): 3.2 min on 16 vCPUs (AMD EPYC).", "Our DFT code, r²SCAN single point with band energies (25 atoms, 50 k-points, bands at 4 k-points): 32 s on 4 vCPUs (Intel Xeon 6975P-C).", "Our DFT code, r²SCAN DFPT Γ-point phonons, permittivity and Born charges with their ground state (25 atoms, 32 k-points, further k-points of its own for the field's response): 6.8 min on 4 vCPUs (Intel Xeon 6975P-C).", "pydefect, finite-size charge corrections, 65 runs: 2 to 16 s each on 4 vCPUs, summing to 3.9 min.", "Its runs, timed or not, include those on the perfect crystal, and the semilocal search for the defect's structures."]}}